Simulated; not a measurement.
{"formula": "Sr2Al2SiO7", "space_group": "P2_1", "property": "lattice thermal conductivity", "of": {"temperature_K": 300}, "method": {"name": "the phonons' Boltzmann equation with three-phonon, four-phonon and isotope scattering, and wave-like tunnelling between branches, on forces from r²SCAN", "program": "The DFT code, phono3py 4.13 and FourPhonon 1.3, with our own scripts for the force constants", "known_error": "In our test of r²SCAN near 300 K on 44 crystals that are bonded in three dimensions, it lay typically 13% above single crystals' measured values and 50% above polycrystals', and one in ten was off by a factor of 2."}, "notes": ["The crystal is taken as perfectly ordered, and any mixing of its elements on one kind of site, as in a solid solution, would usually lower the conductivity, and greatly if their masses differ widely.", "The conductivity is a mean over directions, for the perfect lattice as it is at 0 K, whether or not that survives to this temperature.", "The force constants were fitted to the forces in 142 randomly displaced supercells, with Born charges found by perturbation theory with r²SCAN.", "The strongest bonds set the cubic forces' share, which says little of a loosely held atom.", "The carriers' medians are weighted by the heat that each mode carries, and that of the free path needn't be the product of the other two. These medians follow whichever modes still carry the heat, so more scattering can raise them.", "Branches are counted from the lowest at each wavevector.", "The phonons' mesh has 225 wavevectors, and a listed mode's share of the heat is that of all its equivalent wavevectors together. The modes nearest Γ also stand for the longer waves that the mesh misses, so their shares, and those of the lowest frequencies, depend on the mesh.", "Tunnelling between branches is in the conductivity, and is left out of the shares of the heat and of the medians.", "An element's sites are numbered in the order in which the structure lists them.", "Wavevectors q are in the reciprocal axes of the conventional cell.", "The remaining notes are on the crystal's structure and ground state.", "The gap in r²SCAN is typically 20 to 30% too narrow, by our tests."], "values": {"conductivity_W_per_m_K": 4.0, "conductivity_by_axis_W_per_m_K": {"a": 3.4, "b": 4.4, "c": 4.2}, "isotopically_pure_conductivity_W_per_m_K": 4.0, "conductivity_in_100_nm_grains_W_per_m_K": 2.6, "conductivity_by_axis_within_one_100_nm_grain_W_per_m_K": {"a": 2.1, "b": 2.9, "c": 2.8}, "frequency_below_which_heat_is_carried_in_100_nm_grains_cm-1": {"50%": 69, "90%": 351}, "percent_of_heat_by_the_lowest_three_branches_in_100_nm_grains": 60, "lattice_thermal_diffusivity_mm2_per_s": 1.9, "isochoric_heat_capacity_MJ_per_m3_K": 2.14, "heat_carriers": {"median_free_path_nm": 53, "median_speed_km_per_s": 3.4, "median_lifetime_ps": 16, "percent_of_heat_capacity_that_carries_half_the_heat": 0.35}, "frequency_below_which_heat_is_carried_cm-1": {"50%": 57, "90%": 252}, "percent_of_heat_by_frequency_cm-1": {"0 to 50": 43, "50 to 100": 36, "100 to 150": 5, "150 to 200": 4, "200 to 250": 2, "250 to 300": 2, "300 to 350": 2, "350 to 400": 3, "over 400": 4}, "percent_of_heat_by_branch": {"1": 21, "2": 34, "3": 20, "4": 4, "5": 1, "6": 1, "7 to 72": 21}, "modes_that_carry_the_most_heat": [{"branch": 2, "at": "q = (0, 1/5, 0)", "equivalent_wavevectors": 2, "frequency_cm-1": 37, "speed_km_per_s": 4.0, "lifetime_ps": 62, "percent_of_heat": 6.5}, {"branch": 3, "at": "q = (1/9, 0, 0)", "equivalent_wavevectors": 2, "frequency_cm-1": 46, "speed_km_per_s": 6.4, "lifetime_ps": 32, "percent_of_heat": 6.4}, {"branch": 2, "at": "q = (0, 0, 1/5)", "equivalent_wavevectors": 2, "frequency_cm-1": 36, "speed_km_per_s": 4.0, "lifetime_ps": 57, "percent_of_heat": 5.9}, {"branch": 3, "at": "q = (0, 1/5, 0)", "equivalent_wavevectors": 2, "frequency_cm-1": 58, "speed_km_per_s": 6.0, "lifetime_ps": 21, "percent_of_heat": 4.7}, {"branch": 1, "at": "q = (1/9, 1/5, 0)", "equivalent_wavevectors": 4, "frequency_cm-1": 42, "speed_km_per_s": 3.5, "lifetime_ps": 36, "percent_of_heat": 4.6}, {"branch": 3, "at": "q = (0, 0, 1/5)", "equivalent_wavevectors": 2, "frequency_cm-1": 57, "speed_km_per_s": 5.8, "lifetime_ps": 20, "percent_of_heat": 4.3}, {"branch": 2, "at": "q = (1/9, 1/5, 0)", "equivalent_wavevectors": 4, "frequency_cm-1": 44, "speed_km_per_s": 3.8, "lifetime_ps": 21, "percent_of_heat": 3.1}, {"branch": 2, "at": "q = (0, 1/5, 1/5)", "equivalent_wavevectors": 4, "frequency_cm-1": 46, "speed_km_per_s": 3.4, "lifetime_ps": 22, "percent_of_heat": 2.7}], "heat_capacity_weighted_anharmonic_linewidth_percent_of_frequency": 1.7, "cubic_forces_at_classical_thermal_displacements_percent_of_harmonic": 15, "four_phonon_percent_of_heat_carrying_phonons_scattering": 8, "tunnelling_percent_of_conductivity": 11}, "structure": {"cell": {"a": 5.268, "b": 7.836, "c": 7.846, "beta": 89.62}, "sites": [["Sr", "2a", 0.0042, 0, 0.0976], ["Sr", "2a", 0.0164, 0.6779, 0.4224], ["Al", "2a", 0.4669, 0.4763, 0.6074], ["Al", "2a", 0.499, 0.3344, 0.2466], ["Si", "2a", 0.4571, 0.1924, 0.8915], ["O", "2a", 0.2077, 0.9774, 0.388], ["O", "2a", 0.2392, 0.6932, 0.1045], ["O", "2a", 0.3141, 0.6655, 0.6788], ["O", "2a", 0.3186, 0.42, 0.4139], ["O", "2a", 0.3196, 0.2529, 0.0718], ["O", "2a", 0.3274, 0.0066, 0.8467], ["O", "2a", 0.3386, 0.3222, 0.7499]], "relaxed_in": "r²SCAN", "starting_structure": "a calculated one from the Materials Project"}, "ground_state": {"method": "r²SCAN", "program": "dft", "energy_above_hull_meV_per_atom": 0, "magnetic_order": "none"}, "notes_on_the_results": {"notes": ["The conductivity would be 9% higher without four-phonon scattering, and unchanged in the relaxation-time approximation.", "Our own correction for the longest sound waves, which phono3py's mesh samples poorly, gives 20% of the conductivity.", "The grains' walls are taken to scatter every phonon. The conductivity in grains includes 0.46 W/(m K) of tunnelling, which was calculated again with the walls' scattering added to the modes' widths. The values by axis within one grain include tunnelling.", "Tunnelling isn't calculated again for the mean values without four-phonon scattering and with one isotope of each element, but is held at 0.45 W/(m K).", "By the fitted force constants, the lowest optical mode at Γ is 78 cm⁻¹, with 96% of its kinetic energy on Sr (58% on Sr2 and 39% on Sr1); and the lowest mode of the waves that double the cell, at q = (0, 0, 1/2), is 64 cm⁻¹, with 54% of its kinetic energy on Sr (38% on Sr1 and 16% on Sr2) and 31% on O (11% on O6). A mode can be low because its atoms are heavy, so these shares needn't show which atom is held most loosely.", "A separate calculation of its harmonic spectrum, by frozen waves, found no imaginary mode at its own wavevectors."]}, "run_times": {"this_property": ["Drawing of randomly displaced supercells: 4 s on 4 vCPUs (AMD EPYC).", "r²SCAN single point, 146 runs: from 6 s (72 atoms, 4 k-points) to 35 s (120 atoms, 2×2×2 k-mesh) on 16 vCPUs, summing to 27 min.", "r²SCAN DFPT permittivity and Born charges with their ground state (24 atoms, 24 k-points, further k-points of its own for the field's response): 18 s on 16 vCPUs (AMD EPYC).", "phono3py and FourPhonon, phonon Boltzmann transport with three-phonon scattering and randomly sampled four-phonon processes, after a fit of force constants to given forces (24 atoms, 225 three-phonon q-points): 22 min on 16 vCPUs (AMD EPYC).", "Together these used 13 vCPU-hours."]}}